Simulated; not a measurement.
{"material": "amorphous Zr₀.₉Al₀.₁O₁.₉₅ on monolayer WSe₂", "family": "amorphous insulators on monolayer channels", "design": {"channel": "WSe2", "host": "Zr", "guest": "Al", "share": 0.1, "nitrogen": 0}, "what": "one periodic stack of amorphous Zr₀.₉Al₀.₁O₁.₉₅ and monolayer WSe₂, with two interfaces", "formula": "Al4W12Zr36H8O82Se24", "method": "A stack is periodic, with one perfect trigonal prismatic sheet of 12 formula units between the two faces of a film of the insulator. The film was melted and quenched alone by the learned potential PET-MAD, with every mass set to 25 u, and four hydrogens on each face, which extra anions balance (two H₂O in an oxide). Restraints kept it within 21 Å, the anions apart, and each hydrogen on an anion near its face. That potential, with D3's dispersion, laid the sheet on the film and set the stack's height. Then r²SCAN+rVV10 relaxed its atoms for up to about eight steps at Γ, and r²SCAN at one other k-point lined up the sheet and the film's middle by the potentials at their atoms. The insulator's edges are medians over 6 cells of the glass alone, which PET-MAD quenched and r²SCAN relaxed. They are from PBE0 with 1/ε∞ of exact exchange, in one snapshot of PET-MAD's zero-point and 300 K vibrations. The sheet is cut from the 2H crystal, as r²SCAN+rVV10 relaxes that. Its edges are the free sheet's in HSE06, each moved as spin–orbit coupling moves r²SCAN's. The code is our DFT code, but for the crystal, the spin–orbit shifts and the glass's ε∞, which are VASP's.", "check_against_measurements": {"summary": "This method failed its check, against 20 barriers for holes by photoemission on MoS₂ and WS₂ of one or more layers. A change of insulator was 1.31 eV off (root mean square), where 0.5 was allowed and predicting no change gives 1.28. The values were 1.0 eV off, and the worst, one each of TiO₂ and ZnO, 2.5 eV. Three changes of channel on silica were 0.95 eV off, against 0.57. Six conduction edges by internal photoemission were from 0.4 eV too low to 1.4 eV too high. These figures are from before hydrogen was tethered to the anions in the melt. The channel's gap, which the barrier for electrons subtracts, is unchecked, as are the density, the permittivity and the bonds.", "properties": {}}, "caveats": ["The barriers rest on the dipoles of the film's faces, which the potential and the assumed amount of hydrogen set, and the standard errors leave that out. The potential feels no long-range field, and nothing keeps a film unpolarised. So a stack's barriers are for the film's middle, between faces whose own can differ by 2 eV. An insulator that is grown on a sheet may meet it quite differently, and its screening of the sheet's gap isn't included.", "A stack has a gap if r²SCAN gives it over 0.3 eV at its one k-point. The others are averaged in, and the mean is unsound if they are the majority.", "By our own rule, a cell is partly crystallised if its cations' strongest Bragg peak is over half a perfect crystal's. Glassy ones have 0.15 to 0.4 of it, and some lie between.", "The hybrid's gaps of these glasses can miss those of real films by about 2 eV either way. Silica's is 9.9 eV against a measured 8.9 (Afanas'ev and Stesmans, 2000).", "The quick quench leaves defects in some films, such as molecules of water, or silicon with under four anions."], "this_stack": {"electron_barrier_ev": 1.093, "hole_barrier_ev": 2.789, "r2scan_gap_at_one_k_point_ev": 2.307}, "mean_of_all_stacks": {"electron_barrier_ev": 1.138, "hole_barrier_ev": 2.744, "percent_with_a_gap": 100.0}, "partly_crystallised": false, "strongest_bragg_peak_of_the_cations": 0.298, "closest_pair_across_without_hydrogen": {"atoms": "Se–O", "angstrom": 2.98}, "hydrogens_on_no_anion": 0, "oxygens_with_two_or_more_hydrogens": 1, "quench_ps": 13.8, "structure_from_learned_potential": {"lattice_angstrom": [[11.424, 0.0, 0.0], [-5.712, 9.894, 0.0], [0.0, 0.0, 26.399]], "sites_fractional": [["W", 0.1598, 0.6667, 0.0729], ["Se", 0.826, 0.3325, 0.01], ["Se", 0.8262, 0.3321, 0.1359], ["W", 0.3263, 0.9994, 0.0729], ["Se", 0.9928, 0.6659, 0.0098], ["Se", 0.9931, 0.6667, 0.136], ["W", 0.1602, 0.1664, 0.0725], ["Se", 0.8262, 0.8326, 0.0096], ["Se", 0.826, 0.8329, 0.1355], ["W", 0.3254, 0.4993, 0.0723], ["Se", 0.9931, 0.1663, 0.0097], ["Se", 0.9934, 0.1659, 0.1354], ["W", 0.492, 0.8334, 0.0724], ["Se", 0.1589, 0.4996, 0.0096], ["Se", 0.1596, 0.4997, 0.1358], ["W", 0.4909, 0.3307, 0.0729], ["Se", 0.1599, 0.9994, 0.0097], ["Se", 0.1595, 0.9998, 0.1358], ["W", 0.6592, 0.6674, 0.0727], ["Se", 0.3264, 0.3327, 0.0094], ["Se", 0.3257, 0.3333, 0.1357], ["W", 0.8264, 0.9995, 0.0726], ["Se", 0.4929, 0.6665, 0.0094], ["Se", 0.4913, 0.6666, 0.1347], ["W", 0.6588, 0.1657, 0.0729], ["Se", 0.3256, 0.833, 0.0094], ["Se", 0.3264, 0.8331, 0.1361], ["W", 0.8275, 0.4993, 0.073], ["Se", 0.4927, 0.1656, 0.0098], ["Se", 0.4924, 0.1657, 0.1363], ["W", 0.9931, 0.8331, 0.0727], ["Se", 0.6592, 0.499, 0.0111], ["Se", 0.6592, 0.499, 0.135], ["W", 0.993, 0.3328, 0.0728], ["Se", 0.6598, 0.9999, 0.0096], ["Se", 0.6594, 0.9991, 0.1355], ["O", 0.6669, 0.3333, 0.7964], ["Zr", 0.5606, 0.7247, 0.2854], ["Zr", 0.3876, 0.289, 0.4573], ["O", 0.7876, 0.0924, 0.3674], ["O", 0.4123, 0.6904, 0.4592], ["Zr", 0.4319, 0.5748, 0.3999], ["O", 0.3627, 0.8707, 0.4045], ["O", 0.0541, 0.307, 0.3902], ["O", 0.7513, 0.4939, 0.3255], ["O", 0.8593, 0.5833, 0.4779], ["Zr", 0.8622, 0.2388, 0.4208], ["O", 0.4469, 0.4779, 0.6685], ["O", 0.9293, 0.4418, 0.3884], ["O", 0.86, 0.9932, 0.572], ["O", 0.8708, 0.569, 0.5696], ["O", 0.4734, 0.6734, 0.603], ["O", 0.6794, 0.7659, 0.6952], ["O", 0.3853, 0.2601, 0.6044], ["Zr", 0.4305, 0.6018, 0.5277], ["O", 0.7701, 0.8417, 0.3261], ["O", 0.1679, 0.219, 0.4684], ["O", 0.3253, 0.0365, 0.7132], ["Zr", 0.8063, 0.7984, 0.3968], ["O", 0.4473, 0.2363, 0.3158], ["Zr", 0.5628, 0.4174, 0.3472], ["O", 0.8856, 0.8391, 0.4842], ["Zr", 0.5871, 0.3453, 0.6169], ["O", 0.4967, 0.7698, 0.3575], ["O", 0.1238, 0.0608, 0.5487], ["Zr", 0.303, 0.6967, 0.6198], ["O", 0.4097, 0.1786, 0.5122], ["Zr", 0.0832, 0.0008, 0.4708], ["Zr", 0.2996, 0.7422, 0.3303], ["O", 0.0504, 0.2429, 0.6063], ["O", 0.4911, 0.6588, 0.771], ["O", 0.2286, 0.3058, 0.7112], ["Al", 0.9095, 0.097, 0.7398], ["O", 0.945, 0.5548, 0.8091], ["O", 0.8959, 0.0328, 0.6756], ["O", 0.7628, 0.9505, 0.7647], ["O", 0.3794, 0.7085, 0.2702], ["Zr", 0.5631, 0.1241, 0.5219], ["O", 0.3008, 0.6802, 0.5421], ["O", 0.1706, 0.1024, 0.6506], ["O", 0.3592, 0.9468, 0.5287], ["O", 0.0553, 0.1277, 0.3111], ["Zr", 0.8565, 0.0476, 0.3049], ["O", 0.6831, 0.3201, 0.5564], ["Al", 0.0101, 0.7018, 0.4467], ["O", 0.5643, 0.9698, 0.476], ["O", 0.2624, 0.1042, 0.4106], ["Zr", 0.5756, 0.942, 0.4002], ["O", 0.4386, 0.4829, 0.4712], ["Zr", 0.9837, 0.4444, 0.7587], ["O", 0.3219, 0.881, 0.6279], ["O", 0.5742, 0.1079, 0.379], ["Zr", 0.8591, 0.4252, 0.5155], ["O", 0.1761, 0.5096, 0.762], ["O", 0.9538, 0.5062, 0.6928], ["O", 0.5268, 0.0087, 0.7486], ["O", 0.994, 0.0026, 0.4045], ["O", 0.5639, 0.2403, 0.6884], ["Zr", 0.7352, 0.9471, 0.5067], ["O", 0.0209, 0.0369, 0.76], ["Zr", 0.7598, 0.5201, 0.8207], ["O", 0.2464, 0.5698, 0.376], ["O", 0.4968, 0.1215, 0.6008], ["Zr", 0.2818, 0.0305, 0.5774], ["Zr", 0.3946, 0.0787, 0.36], ["O", 0.6764, 0.0525, 0.5587], ["O", 0.028, 0.8181, 0.788], ["O", 0.3115, 0.9189, 0.3137], ["Zr", 0.1422, 0.1966, 0.3776], ["Zr", 0.0723, 0.2803, 0.5243], ["Zr", 0.3281, 0.5245, 0.7214], ["O", 0.6629, 0.9367, 0.2665], ["O", 0.217, 0.487, 0.6523], ["O", 0.8214, 0.7547, 0.5995], ["Al", 0.0963, 0.4864, 0.4124], ["O", 0.5395, 0.3209, 0.4138], ["Zr", 0.9901, 0.9607, 0.6161], ["Zr", 0.7857, 0.0796, 0.6238], ["O", 0.2646, 0.407, 0.5539], ["Zr", 0.2117, 0.1248, 0.7298], ["O", 0.8968, 0.1311, 0.481], ["Zr", 0.5734, 0.8558, 0.7316], ["O", 0.8729, 0.172, 0.248], ["O", 0.7228, 0.5343, 0.8906], ["O", 0.9368, 0.7081, 0.3888], ["O", 0.9776, 0.3859, 0.56], ["O", 0.4961, 0.5487, 0.3233], ["O", 0.736, 0.2555, 0.4725], ["O", 0.6116, 0.9611, 0.6635], ["O", 0.0977, 0.6172, 0.6182], ["Zr", 0.943, 0.661, 0.6358], ["O", 0.5932, 0.5185, 0.568], ["O", 0.6328, 0.6664, 0.229], ["Zr", 0.7708, 0.6622, 0.5306], ["O", 0.7196, 0.525, 0.6543], ["Zr", 0.4675, 0.0243, 0.6692], ["O", 0.954, 0.8145, 0.6837], ["O", 0.3611, 0.2133, 0.7818], ["Zr", 0.3065, 0.795, 0.477], ["O", 0.0896, 0.8568, 0.5996], ["O", 0.9229, 0.2502, 0.7527], ["Al", 0.909, 0.5614, 0.3522], ["Zr", 0.851, 0.8282, 0.7413], ["Zr", 0.2549, 0.3163, 0.6294], ["O", 0.0703, 0.6471, 0.3166], ["O", 0.6386, 0.7427, 0.5225], ["O", 0.7108, 0.889, 0.4312], ["O", 0.8244, 0.2565, 0.6457], ["O", 0.3899, 0.7216, 0.6954], ["O", 0.0213, 0.3922, 0.4717], ["O", 0.3344, 0.3651, 0.3864], ["Zr", 0.6145, 0.6325, 0.6365], ["Zr", 0.51, 0.1855, 0.7604], ["O", 0.744, 0.6592, 0.7816], ["O", 0.1368, 0.8571, 0.472], ["Zr", 0.0129, 0.4097, 0.6339], ["O", 0.1247, 0.6404, 0.446], ["O", 0.6376, 0.6215, 0.4035], ["H", 0.6471, 0.5934, 0.2201], ["H", 0.0751, 0.7249, 0.3], ["H", 0.6368, 0.9846, 0.2434], ["H", 0.9599, 0.2509, 0.2428], ["H", 0.0535, 0.8676, 0.8194], ["H", 0.5652, 0.643, 0.7797], ["H", 0.7018, 0.5267, 0.9261], ["H", 0.0164, 0.728, 0.7956]]}, "structure_after_r2scan": {"lattice_angstrom": [[11.424, 0.0, 0.0], [-5.712, 9.894, 0.0], [0.0, 0.0, 26.399]], "sites_fractional": [["W", 0.1627, 0.6851, 0.0788], ["Se", 0.8295, 0.3512, 0.0149], ["Se", 0.8291, 0.3513, 0.142], ["W", 0.3292, 0.0176, 0.0786], ["Se", 0.9963, 0.6851, 0.0153], ["Se", 0.9955, 0.6844, 0.1419], ["W", 0.1628, 0.1852, 0.0785], ["Se", 0.8291, 0.8515, 0.0153], ["Se", 0.829, 0.8515, 0.1422], ["W", 0.3293, 0.5179, 0.0787], ["Se", 0.9959, 0.1847, 0.0153], ["Se", 0.9965, 0.1846, 0.1418], ["W", 0.4947, 0.851, 0.0784], ["Se", 0.1625, 0.5181, 0.0156], ["Se", 0.1625, 0.5179, 0.142], ["W", 0.4945, 0.3499, 0.0784], ["Se", 0.1622, 0.0178, 0.0155], ["Se", 0.1624, 0.0181, 0.1418], ["W", 0.6626, 0.6857, 0.0787], ["Se", 0.3288, 0.3515, 0.0152], ["Se", 0.3293, 0.3514, 0.1421], ["W", 0.8298, 0.0181, 0.0786], ["Se", 0.4956, 0.6846, 0.0153], ["Se", 0.4956, 0.6853, 0.1416], ["W", 0.6625, 0.1857, 0.0784], ["Se", 0.3285, 0.851, 0.0152], ["Se", 0.3291, 0.8514, 0.1422], ["W", 0.8302, 0.5175, 0.0783], ["Se", 0.4953, 0.1841, 0.015], ["Se", 0.4955, 0.1844, 0.1419], ["W", 0.9952, 0.8512, 0.0787], ["Se", 0.6622, 0.518, 0.016], ["Se", 0.6625, 0.5168, 0.1409], ["W", 0.9954, 0.3509, 0.0787], ["Se", 0.6626, 0.0182, 0.0155], ["Se", 0.6622, 0.0186, 0.1411], ["O", 0.6762, 0.3331, 0.791], ["Zr", 0.5609, 0.7178, 0.2831], ["Zr", 0.386, 0.2831, 0.4558], ["O", 0.784, 0.0828, 0.367], ["O", 0.4134, 0.6883, 0.4572], ["Zr", 0.4307, 0.5687, 0.3981], ["O", 0.3597, 0.863, 0.4027], ["O", 0.0522, 0.2999, 0.3872], ["O", 0.7468, 0.4871, 0.3228], ["O", 0.8576, 0.5792, 0.4758], ["Zr", 0.862, 0.231, 0.419], ["O", 0.4442, 0.4748, 0.6662], ["O", 0.9266, 0.4344, 0.3864], ["O", 0.8593, 0.9861, 0.57], ["O", 0.8696, 0.5635, 0.5677], ["O", 0.4727, 0.6695, 0.6009], ["O", 0.6794, 0.7608, 0.6938], ["O", 0.3847, 0.2559, 0.6034], ["Zr", 0.4298, 0.5977, 0.5255], ["O", 0.7678, 0.8356, 0.3252], ["O", 0.1664, 0.2124, 0.4666], ["O", 0.3277, 0.0341, 0.7103], ["Zr", 0.8046, 0.7918, 0.3948], ["O", 0.4389, 0.2266, 0.3162], ["Zr", 0.5579, 0.4089, 0.3457], ["O", 0.8832, 0.8348, 0.4829], ["Zr", 0.5867, 0.3402, 0.6143], ["O", 0.4945, 0.7636, 0.3548], ["O", 0.1238, 0.0539, 0.5474], ["Zr", 0.3019, 0.6925, 0.6176], ["O", 0.4103, 0.1746, 0.5109], ["Zr", 0.0814, 0.9947, 0.4693], ["Zr", 0.2969, 0.7324, 0.3273], ["O", 0.0463, 0.2376, 0.6039], ["O", 0.487, 0.6543, 0.7688], ["O", 0.2268, 0.3017, 0.709], ["Al", 0.9103, 0.0928, 0.7374], ["O", 0.9437, 0.5545, 0.8076], ["O", 0.8948, 0.0275, 0.6735], ["O", 0.764, 0.9455, 0.7627], ["O", 0.3782, 0.6992, 0.268], ["Zr", 0.5638, 0.1188, 0.5197], ["O", 0.2981, 0.6748, 0.5402], ["O", 0.1683, 0.0985, 0.649], ["O", 0.3587, 0.9421, 0.5254], ["O", 0.0521, 0.1193, 0.3096], ["Zr", 0.8543, 0.0437, 0.303], ["O", 0.6826, 0.3162, 0.5533], ["Al", 0.0081, 0.6948, 0.4439], ["O", 0.5686, 0.9687, 0.4734], ["O", 0.2607, 0.097, 0.4097], ["Zr", 0.574, 0.9346, 0.3981], ["O", 0.4347, 0.4771, 0.4693], ["Zr", 0.9749, 0.4384, 0.7568], ["O", 0.3242, 0.8785, 0.6246], ["O", 0.5683, 0.0972, 0.3749], ["Zr", 0.8587, 0.4214, 0.5133], ["O", 0.1686, 0.505, 0.7577], ["O", 0.9485, 0.5007, 0.6905], ["O", 0.5282, 0.005, 0.7462], ["O", 0.9928, 0.9955, 0.4029], ["O", 0.5654, 0.236, 0.6858], ["Zr", 0.7348, 0.9411, 0.5045], ["O", 0.0225, 0.0334, 0.7576], ["Zr", 0.7578, 0.5153, 0.8205], ["O", 0.245, 0.5618, 0.3741], ["O", 0.4969, 0.1176, 0.5982], ["Zr", 0.2822, 0.0248, 0.5754], ["Zr", 0.3871, 0.0647, 0.3578], ["O", 0.6758, 0.0469, 0.557], ["O", 0.0242, 0.8129, 0.7888], ["O", 0.3044, 0.907, 0.3112], ["Zr", 0.1413, 0.1895, 0.3755], ["Zr", 0.0719, 0.2768, 0.522], ["Zr", 0.3238, 0.52, 0.7194], ["O", 0.6645, 0.9293, 0.2632], ["O", 0.2162, 0.4826, 0.6494], ["O", 0.8205, 0.7492, 0.5982], ["Al", 0.0944, 0.479, 0.4097], ["O", 0.541, 0.32, 0.4136], ["Zr", 0.9894, 0.9546, 0.6143], ["Zr", 0.7884, 0.0769, 0.6212], ["O", 0.2635, 0.4013, 0.552], ["Zr", 0.213, 0.1216, 0.7272], ["O", 0.8973, 0.1252, 0.4796], ["Zr", 0.5741, 0.8516, 0.7292], ["O", 0.8639, 0.1806, 0.2537], ["O", 0.7177, 0.5192, 0.8908], ["O", 0.934, 0.7004, 0.3863], ["O", 0.979, 0.3849, 0.5577], ["O", 0.4927, 0.5423, 0.3227], ["O", 0.7381, 0.2505, 0.4706], ["O", 0.6138, 0.959, 0.6615], ["O", 0.0968, 0.613, 0.6172], ["Zr", 0.9416, 0.656, 0.6343], ["O", 0.592, 0.5144, 0.5659], ["O", 0.6501, 0.6559, 0.2343], ["Zr", 0.7698, 0.6574, 0.5289], ["O", 0.7162, 0.5196, 0.6522], ["Zr", 0.4694, 0.0213, 0.6667], ["O", 0.9518, 0.808, 0.6828], ["O", 0.3658, 0.2132, 0.778], ["Zr", 0.3022, 0.7877, 0.4747], ["O", 0.0886, 0.8503, 0.5984], ["O", 0.922, 0.2461, 0.7483], ["Al", 0.9047, 0.5526, 0.3496], ["Zr", 0.8508, 0.8228, 0.7407], ["Zr", 0.2536, 0.3122, 0.6273], ["O", 0.0668, 0.6364, 0.3145], ["O", 0.6376, 0.7374, 0.5209], ["O", 0.7093, 0.8817, 0.4295], ["O", 0.8219, 0.2535, 0.6419], ["O", 0.3893, 0.7182, 0.6929], ["O", 0.0234, 0.3862, 0.4694], ["O", 0.3338, 0.3582, 0.3848], ["Zr", 0.6132, 0.6278, 0.6349], ["Zr", 0.5136, 0.1825, 0.758], ["O", 0.7407, 0.6545, 0.7813], ["O", 0.1323, 0.849, 0.4702], ["Zr", 0.011, 0.4056, 0.6319], ["O", 0.1216, 0.6326, 0.4436], ["O", 0.6358, 0.6153, 0.4021], ["H", 0.7037, 0.6149, 0.2428], ["H", 0.0717, 0.7117, 0.2957], ["H", 0.6398, 0.9797, 0.2406], ["H", 0.9456, 0.266, 0.249], ["H", 0.0613, 0.8709, 0.818], ["H", 0.5598, 0.6377, 0.7789], ["H", 0.7002, 0.5154, 0.9266], ["H", 0.0144, 0.7236, 0.7973]]}, "definitions": "The barrier for holes is the channel's valence edge less the insulator's, and that for electrons is the insulator's conduction edge less the channel's. By our own rule, the glass's valence edge passes over one filled level for every 20 anions, which in oxides usually puts it 0.2 to 0.7 eV under the highest, and with nitrogen can put it further. Its conduction edge passes over up to as many empty levels that are spread over fewer than ten atoms.", "run_times": ["r²SCAN and HSE06 on the channel in our DFT code, 2 runs (3 to 12 atoms): 24 to 45 s each on 16 vCPUs (AMD EPYC, Intel Xeon).", "melt, quench and vibrations of the glass with PET-MAD, 6 runs (103 atoms): 2,084 to 2,220 s each on 4 vCPUs (AMD EPYC).", "r²SCAN relaxation of the glass in our DFT code, 6 runs (103 atoms): 127 to 911 s each on 16 vCPUs (AMD EPYC, Intel Xeon).", "levels of the glass in our DFT code, once with HSE06 and twice with dielectric-dependent PBE0, 6 runs (103 atoms): 203 to 425 s each on 16 vCPUs (AMD EPYC, Intel Xeon).", "melt and quench of the film with PET-MAD, 16 runs (130 atoms): 946 to 2,653 s each on 4 vCPUs (AMD EPYC, Intel Xeon).", "relaxation of the sheet on the film with PET-MAD and D3, 16 runs (166 atoms): 270 to 628 s each on 4 vCPUs (AMD EPYC, Intel Xeon).", "r²SCAN+rVV10 relaxation of the stack in our DFT code, 16 runs (166 atoms): 73 to 210 s each on 16 vCPUs (AMD EPYC, Intel Xeon)."]}